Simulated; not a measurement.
{"series": "on hydroxylated rutile SnO₂(110), with 4.7 terminal OH and 4.7 bridging OH per nm²: SnL₄ binds at O–H and loses L as HL", "what_changes": "the ligand L", "about": "These values are gathered from the members' own records, and the series may have further members that aren't given here. A pair of members is compared in the methods that have both. The methods disagree on it if two put it in opposite orders, each by more than any stated margin, and it's otherwise too close to tell if one is within that margin. Signs are counted likewise. A percentage is null where the mean size is within the margin. Agreement between methods doesn't show that they're right.", "quantities": [{"quantity": "the barrier from the lowest earlier minimum on the surface to the saddle, in eV", "methods_and_checks": ["Plane-wave PAW DFT on slabs in the DFT code, with no zero-point terms. A learned potential proposed the structures, r²SCAN+rVV10 converged them, and any other method is a single point on those. This sort of step missed our check against measurements. Against 4 measured apparent activation energies, of silanes with silica's OH and of water with Al–CH₃, with zero-point terms added, r²SCAN+rVV10 was off by 0.27 eV on average (31% of their mean size), and too low in 2. On the same structures the error was 0.26 eV (30%) in HSE06-D3(BJ), 0.28 eV (33%) in rev-vdW-DF2, 0.48 eV (56%) in RPBE. Of 5 differences over 0.3 eV between those cases, r²SCAN+rVV10 had the right sign in 3, and was off by 0.45 eV (55%) on average. One reference was measured in supercritical CO₂, and one is our slope through two measured rates. No barrier of a metal precursor, or on a nitride, was checked. As a rough test of energies, one molecule's ligand exchanges in r²SCAN+rVV10 released this share of a whole cycle's measured heat, which includes the film's condensation: 72% for Al₂O₃. RPBE has no dispersion term, so can put a state that dispersion binds, as it does a large adsorbed molecule, far too high. The methods' agreement is therefore also counted without it."], "members": [{"member": "Br", "note": "Its own record lists a doubt.", "r²SCAN+rVV10": 1.34, "HSE06-D3(BJ)": 1.33, "rev-vdW-DF2": 1.1, "RPBE": 1.14}, {"member": "Cl", "note": "The path rises with no saddle."}, {"member": "Et", "note": "Its own record lists a doubt.", "r²SCAN+rVV10": 1.1, "HSE06-D3(BJ)": 1.21, "rev-vdW-DF2": 1.03, "RPBE": 1.17}, {"member": "H", "r²SCAN+rVV10": 0.96, "HSE06-D3(BJ)": 1.12, "rev-vdW-DF2": 1.01, "RPBE": 1.11, "ωB97M-V": 1.23}, {"member": "I", "note": "The path rises with no saddle."}, {"member": "Me", "r²SCAN+rVV10": 1.19, "HSE06-D3(BJ)": 1.25, "rev-vdW-DF2": 1.19, "RPBE": 1.54, "ωB97M-V": 1.38}, {"member": "NEtMe", "note": "Its own record lists a doubt. DFT also found a path with no barrier, whose end or products lie higher.", "r²SCAN+rVV10": 0.0, "HSE06-D3(BJ)": 0.02, "rev-vdW-DF2": 0.01, "RPBE": 0.06}, {"member": "NMe₂", "note": "Its own record lists a doubt. DFT also found a path with no barrier, whose end or products lie higher.", "r²SCAN+rVV10": 0.1, "HSE06-D3(BJ)": 0.11, "rev-vdW-DF2": 0.01, "RPBE": 0.06}, {"member": "OMe (monomer)", "note": "Its own record lists a doubt.", "r²SCAN+rVV10": 0.49, "HSE06-D3(BJ)": 0.52, "rev-vdW-DF2": 0.42, "RPBE": 0.37, "ωB97M-V": 0.45}, {"member": "OtBu", "note": "A path with no barrier was found."}], "agreement": {"margin": 0.03, "all methods but RPBE": {"on_each_member's_sign": {"agree": 5, "disagree": 0, "too_close_to_tell": 2}, "on_each_pair's_order": {"agree": 18, "disagree": 1, "too_close_to_tell": 2}}, "all methods": {"on_each_member's_sign": {"agree": 5, "disagree": 0, "too_close_to_tell": 2}, "on_each_pair's_order": {"agree": 16, "disagree": 1, "too_close_to_tell": 4}}, "HSE06-D3(BJ) against r²SCAN+rVV10": {"on_each_member's_sign": {"agree": 6, "disagree": 0, "too_close_to_tell": 1}, "on_each_pair's_order": {"agree": 21, "disagree": 0}, "mean_difference": 0.0543, "mean_absolute_difference_as_percent_of_the_mean_size": 7.7, "mean_absolute_difference_in_changes_between_members_as_percent_of_their_mean_size": 11.0}, "rev-vdW-DF2 against r²SCAN+rVV10": {"on_each_member's_sign": {"agree": 5, "disagree": 0, "too_close_to_tell": 2}, "on_each_pair's_order": {"agree": 18, "disagree": 1, "too_close_to_tell": 2}, "mean_difference": -0.0586, "mean_absolute_difference_as_percent_of_the_mean_size": 10.2, "mean_absolute_difference_in_changes_between_members_as_percent_of_their_mean_size": 16.7}, "ωB97M-V against r²SCAN+rVV10": {"on_each_member's_sign": {"agree": 3, "disagree": 0}, "on_each_pair's_order": {"agree": 3, "disagree": 0}, "mean_difference": 0.14, "mean_absolute_difference_as_percent_of_the_mean_size": 18.9, "mean_absolute_difference_in_changes_between_members_as_percent_of_their_mean_size": 44.3}, "RPBE against r²SCAN+rVV10": {"on_each_member's_sign": {"agree": 6, "disagree": 0, "too_close_to_tell": 1}, "on_each_pair's_order": {"agree": 17, "disagree": 1, "too_close_to_tell": 3}, "mean_difference": 0.0386, "mean_absolute_difference_as_percent_of_the_mean_size": 19.1, "mean_absolute_difference_in_changes_between_members_as_percent_of_their_mean_size": 33.8}}}, {"quantity": "the largest rise on the whole way from the reactants to the products, any desorption included, in eV", "methods_and_checks": ["Plane-wave PAW DFT on slabs in the DFT code, with no zero-point terms. A learned potential proposed the structures, r²SCAN+rVV10 converged them, and any other method is a single point on those. This sort of step missed our check against measurements. Against 4 measured apparent activation energies, of silanes with silica's OH and of water with Al–CH₃, with zero-point terms added, r²SCAN+rVV10 was off by 0.27 eV on average (31% of their mean size), and too low in 2. On the same structures the error was 0.26 eV (30%) in HSE06-D3(BJ), 0.28 eV (33%) in rev-vdW-DF2, 0.48 eV (56%) in RPBE. Of 5 differences over 0.3 eV between those cases, r²SCAN+rVV10 had the right sign in 3, and was off by 0.45 eV (55%) on average. One reference was measured in supercritical CO₂, and one is our slope through two measured rates. No barrier of a metal precursor, or on a nitride, was checked. As a rough test of energies, one molecule's ligand exchanges in r²SCAN+rVV10 released this share of a whole cycle's measured heat, which includes the film's condensation: 72% for Al₂O₃. RPBE has no dispersion term, so can put a state that dispersion binds, as it does a large adsorbed molecule, far too high. The methods' agreement is therefore also counted without it."], "members": [{"member": "Br", "note": "Its own record lists a doubt.", "r²SCAN+rVV10": 1.34, "HSE06-D3(BJ)": 1.33, "rev-vdW-DF2": 1.1, "RPBE": 1.99}, {"member": "Cl", "note": "No saddle was found. Its own record lists a doubt. Its path starts with one bond already parted, for which no saddle was located.", "r²SCAN+rVV10": 1.22, "HSE06-D3(BJ)": 1.19, "rev-vdW-DF2": 0.92, "RPBE": 0.94, "ωB97M-V": 1.22}, {"member": "Et", "note": "Its own record lists a doubt.", "r²SCAN+rVV10": 1.1, "HSE06-D3(BJ)": 1.21, "rev-vdW-DF2": 1.03, "RPBE": 1.7}, {"member": "H", "r²SCAN+rVV10": 0.96, "HSE06-D3(BJ)": 1.12, "rev-vdW-DF2": 1.01, "RPBE": 1.3, "ωB97M-V": 1.23}, {"member": "I", "note": "No saddle was found. Its own record lists a doubt. Its path starts with one bond already parted, for which no saddle was located.", "r²SCAN+rVV10": 1.13, "HSE06-D3(BJ)": 1.12, "rev-vdW-DF2": 1.16, "RPBE": 1.8}, {"member": "Me", "r²SCAN+rVV10": 1.19, "HSE06-D3(BJ)": 1.25, "rev-vdW-DF2": 1.19, "RPBE": 1.89, "ωB97M-V": 1.38}, {"member": "NEtMe", "note": "Its own record lists a doubt. DFT also found a path with no barrier, whose end or products lie higher.", "r²SCAN+rVV10": 1.01, "HSE06-D3(BJ)": 0.89, "rev-vdW-DF2": 0.87, "RPBE": 0.82}, {"member": "NMe₂", "note": "Its own record lists a doubt. DFT also found a path with no barrier, whose end or products lie higher.", "r²SCAN+rVV10": 0.83, "HSE06-D3(BJ)": 0.72, "rev-vdW-DF2": 0.7, "RPBE": 0.76}, {"member": "OMe (monomer)", "note": "Its own record lists a doubt.", "r²SCAN+rVV10": 1.2, "HSE06-D3(BJ)": 1.09, "rev-vdW-DF2": 1.06, "RPBE": 0.56, "ωB97M-V": 1.05}, {"member": "OtBu", "note": "No saddle was found. Its own record lists a doubt. Its largest rise ends at a product far above its lowest.", "r²SCAN+rVV10": 0.77, "HSE06-D3(BJ)": 0.63, "rev-vdW-DF2": 0.54, "RPBE": 2.0}], "agreement": {"margin": 0.03, "all methods but RPBE": {"on_each_member's_sign": {"agree": 10, "disagree": 0}, "on_each_pair's_order": {"agree": 29, "disagree": 11, "too_close_to_tell": 5}}, "all methods": {"on_each_member's_sign": {"agree": 10, "disagree": 0}, "on_each_pair's_order": {"agree": 18, "disagree": 21, "too_close_to_tell": 6}}, "HSE06-D3(BJ) against r²SCAN+rVV10": {"on_each_member's_sign": {"agree": 10, "disagree": 0}, "on_each_pair's_order": {"agree": 35, "disagree": 2, "too_close_to_tell": 8}, "mean_difference": -0.02, "mean_absolute_difference_as_percent_of_the_mean_size": 8.0, "mean_absolute_difference_in_changes_between_members_as_percent_of_their_mean_size": 56.9}, "rev-vdW-DF2 against r²SCAN+rVV10": {"on_each_member's_sign": {"agree": 10, "disagree": 0}, "on_each_pair's_order": {"agree": 31, "disagree": 7, "too_close_to_tell": 7}, "mean_difference": -0.117, "mean_absolute_difference_as_percent_of_the_mean_size": 12.4, "mean_absolute_difference_in_changes_between_members_as_percent_of_their_mean_size": 66.6}, "ωB97M-V against r²SCAN+rVV10": {"on_each_member's_sign": {"agree": 4, "disagree": 0}, "on_each_pair's_order": {"agree": 1, "disagree": 1, "too_close_to_tell": 4}, "mean_difference": 0.0775, "mean_absolute_difference_as_percent_of_the_mean_size": 13.3, "mean_absolute_difference_in_changes_between_members_as_percent_of_their_mean_size": 183.5}, "RPBE against r²SCAN+rVV10": {"on_each_member's_sign": {"agree": 10, "disagree": 0}, "on_each_pair's_order": {"agree": 23, "disagree": 17, "too_close_to_tell": 5}, "mean_difference": 0.301, "mean_absolute_difference_as_percent_of_the_mean_size": 50.0, "mean_absolute_difference_in_changes_between_members_as_percent_of_their_mean_size": 315.8}}}, {"quantity": "the saddle's energy from the gas, in eV", "methods_and_checks": ["Plane-wave PAW DFT on slabs in the DFT code, with no zero-point terms. A learned potential proposed the structures, r²SCAN+rVV10 converged them, and any other method is a single point on those. This sort of step missed our check against measurements. Against 4 measured apparent activation energies, of silanes with silica's OH and of water with Al–CH₃, with zero-point terms added, r²SCAN+rVV10 was off by 0.27 eV on average (31% of their mean size), and too low in 2. On the same structures the error was 0.26 eV (30%) in HSE06-D3(BJ), 0.28 eV (33%) in rev-vdW-DF2, 0.48 eV (56%) in RPBE. Of 5 differences over 0.3 eV between those cases, r²SCAN+rVV10 had the right sign in 3, and was off by 0.45 eV (55%) on average. One reference was measured in supercritical CO₂, and one is our slope through two measured rates. No barrier of a metal precursor, or on a nitride, was checked. As a rough test of energies, one molecule's ligand exchanges in r²SCAN+rVV10 released this share of a whole cycle's measured heat, which includes the film's condensation: 72% for Al₂O₃. RPBE has no dispersion term, so can put a state that dispersion binds, as it does a large adsorbed molecule, far too high. The methods' agreement is therefore also counted without it."], "members": [{"member": "Br", "note": "Its own record lists a doubt.", "r²SCAN+rVV10": 0.55, "HSE06-D3(BJ)": 0.37, "rev-vdW-DF2": 0.73, "RPBE": 1.99}, {"member": "Cl", "note": "The path rises with no saddle."}, {"member": "Et", "note": "Its own record lists a doubt.", "r²SCAN+rVV10": 0.38, "HSE06-D3(BJ)": 0.42, "rev-vdW-DF2": 0.46, "RPBE": 1.7}, {"member": "H", "r²SCAN+rVV10": 0.66, "HSE06-D3(BJ)": 0.73, "rev-vdW-DF2": 0.76, "RPBE": 1.3, "ωB97M-V": 0.9}, {"member": "I", "note": "The path rises with no saddle."}, {"member": "Me", "r²SCAN+rVV10": 0.71, "HSE06-D3(BJ)": 0.7, "rev-vdW-DF2": 0.82, "RPBE": 1.89, "ωB97M-V": 0.89}, {"member": "NEtMe", "note": "Its own record lists a doubt. DFT also found a path with no barrier, whose end or products lie higher.", "r²SCAN+rVV10": -1.07, "HSE06-D3(BJ)": -1.12, "rev-vdW-DF2": -0.96, "RPBE": 0.82}, {"member": "NMe₂", "note": "Its own record lists a doubt. DFT also found a path with no barrier, whose end or products lie higher.", "r²SCAN+rVV10": -0.99, "HSE06-D3(BJ)": -1.02, "rev-vdW-DF2": -0.92, "RPBE": 0.47}, {"member": "OMe (monomer)", "note": "Its own record lists a doubt.", "r²SCAN+rVV10": -1.5, "HSE06-D3(BJ)": -1.44, "rev-vdW-DF2": -1.12, "RPBE": 0.56, "ωB97M-V": -1.48}, {"member": "OtBu", "note": "A path with no barrier was found."}], "agreement": {"margin": 0.03, "all methods but RPBE": {"on_each_member's_sign": {"agree": 7, "disagree": 0}, "on_each_pair's_order": {"agree": 18, "disagree": 1, "too_close_to_tell": 2}}, "all methods": {"on_each_member's_sign": {"agree": 4, "disagree": 3}, "on_each_pair's_order": {"agree": 14, "disagree": 6, "too_close_to_tell": 1}}, "HSE06-D3(BJ) against r²SCAN+rVV10": {"on_each_member's_sign": {"agree": 7, "disagree": 0}, "on_each_pair's_order": {"agree": 19, "disagree": 1, "too_close_to_tell": 1}, "mean_difference": -0.0143, "mean_absolute_difference_as_percent_of_the_mean_size": 7.5, "mean_absolute_difference_in_changes_between_members_as_percent_of_their_mean_size": 8.9}, "rev-vdW-DF2 against r²SCAN+rVV10": {"on_each_member's_sign": {"agree": 7, "disagree": 0}, "on_each_pair's_order": {"agree": 20, "disagree": 0, "too_close_to_tell": 1}, "mean_difference": 0.147, "mean_absolute_difference_as_percent_of_the_mean_size": 17.6, "mean_absolute_difference_in_changes_between_members_as_percent_of_their_mean_size": 9.8}, "ωB97M-V against r²SCAN+rVV10": {"on_each_member's_sign": {"agree": 3, "disagree": 0}, "on_each_pair's_order": {"agree": 2, "disagree": 0, "too_close_to_tell": 1}, "mean_difference": 0.147, "mean_absolute_difference_as_percent_of_the_mean_size": 15.3, "mean_absolute_difference_in_changes_between_members_as_percent_of_their_mean_size": 10.0}, "RPBE against r²SCAN+rVV10": {"on_each_member's_sign": {"agree": 4, "disagree": 3}, "on_each_pair's_order": {"agree": 16, "disagree": 5}, "mean_difference": 1.43, "mean_absolute_difference_as_percent_of_the_mean_size": 170.5, "mean_absolute_difference_in_changes_between_members_as_percent_of_their_mean_size": 50.0}}}, {"quantity": "the adsorption energy, in eV", "methods_and_checks": ["Plane-wave PAW DFT on slabs in the DFT code, with no zero-point terms. A learned potential proposed the structures, r²SCAN+rVV10 converged them, and any other method is a single point on those. This sort of step missed our check against measurements. Against 4 measured apparent activation energies, of silanes with silica's OH and of water with Al–CH₃, with zero-point terms added, r²SCAN+rVV10 was off by 0.27 eV on average (31% of their mean size), and too low in 2. On the same structures the error was 0.26 eV (30%) in HSE06-D3(BJ), 0.28 eV (33%) in rev-vdW-DF2, 0.48 eV (56%) in RPBE. Of 5 differences over 0.3 eV between those cases, r²SCAN+rVV10 had the right sign in 3, and was off by 0.45 eV (55%) on average. One reference was measured in supercritical CO₂, and one is our slope through two measured rates. No barrier of a metal precursor, or on a nitride, was checked. As a rough test of energies, one molecule's ligand exchanges in r²SCAN+rVV10 released this share of a whole cycle's measured heat, which includes the film's condensation: 72% for Al₂O₃. RPBE has no dispersion term, so can put a state that dispersion binds, as it does a large adsorbed molecule, far too high. The methods' agreement is therefore also counted without it."], "members": [{"member": "Br", "note": "Its own record lists a doubt.", "r²SCAN+rVV10": -0.8, "HSE06-D3(BJ)": -0.96, "rev-vdW-DF2": -0.37, "RPBE": 0.86}, {"member": "Cl", "note": "Its own record lists a doubt. Its path starts with one bond already parted, for which no saddle was located.", "r²SCAN+rVV10": -1.06, "HSE06-D3(BJ)": -1.13, "rev-vdW-DF2": -0.62, "RPBE": 0.53, "ωB97M-V": -1.09}, {"member": "Et", "note": "Its own record lists a doubt.", "r²SCAN+rVV10": -0.72, "HSE06-D3(BJ)": -0.79, "rev-vdW-DF2": -0.57, "RPBE": 0.53}, {"member": "H", "r²SCAN+rVV10": -0.3, "HSE06-D3(BJ)": -0.39, "rev-vdW-DF2": -0.25, "RPBE": 0.19, "ωB97M-V": -0.33}, {"member": "I", "note": "Its own record lists a doubt. Its path starts with one bond already parted, for which no saddle was located.", "r²SCAN+rVV10": -0.63, "HSE06-D3(BJ)": -0.9, "rev-vdW-DF2": -0.54, "RPBE": 0.33}, {"member": "Me", "r²SCAN+rVV10": -0.48, "HSE06-D3(BJ)": -0.55, "rev-vdW-DF2": -0.38, "RPBE": 0.35, "ωB97M-V": -0.49}, {"member": "NEtMe", "note": "Its own record lists a doubt. In its adsorbed state a bond of the surface's own has already changed.", "r²SCAN+rVV10": -1.07, "HSE06-D3(BJ)": -1.13, "rev-vdW-DF2": -0.98, "RPBE": 0.76}, {"member": "NMe₂", "note": "Its own record lists a doubt.", "r²SCAN+rVV10": -1.09, "HSE06-D3(BJ)": -1.13, "rev-vdW-DF2": -0.81, "RPBE": 0.76}, {"member": "OMe (monomer)", "note": "Its own record lists a doubt. In its adsorbed state a bond of the surface's own has already changed.", "r²SCAN+rVV10": -1.99, "HSE06-D3(BJ)": -1.96, "rev-vdW-DF2": -1.53, "RPBE": 0.19, "ωB97M-V": -1.93}, {"member": "OtBu", "note": "Its own record lists a doubt. Its largest rise ends at a product far above its lowest.", "r²SCAN+rVV10": -1.21, "HSE06-D3(BJ)": -1.25, "rev-vdW-DF2": -0.84, "RPBE": 2.0}], "agreement": {"margin": 0.03, "all methods but RPBE": {"on_each_member's_sign": {"agree": 10, "disagree": 0}, "on_each_pair's_order": {"agree": 36, "disagree": 4, "too_close_to_tell": 5}}, "all methods": {"on_each_member's_sign": {"agree": 0, "disagree": 10}, "on_each_pair's_order": {"agree": 11, "disagree": 30, "too_close_to_tell": 4}}, "HSE06-D3(BJ) against r²SCAN+rVV10": {"on_each_member's_sign": {"agree": 10, "disagree": 0}, "on_each_pair's_order": {"agree": 41, "disagree": 1, "too_close_to_tell": 3}, "mean_difference": -0.084, "mean_absolute_difference_as_percent_of_the_mean_size": 9.6, "mean_absolute_difference_in_changes_between_members_as_percent_of_their_mean_size": 16.0}, "rev-vdW-DF2 against r²SCAN+rVV10": {"on_each_member's_sign": {"agree": 10, "disagree": 0}, "on_each_pair's_order": {"agree": 36, "disagree": 3, "too_close_to_tell": 6}, "mean_difference": 0.246, "mean_absolute_difference_as_percent_of_the_mean_size": 26.3, "mean_absolute_difference_in_changes_between_members_as_percent_of_their_mean_size": 36.7}, "ωB97M-V against r²SCAN+rVV10": {"on_each_member's_sign": {"agree": 4, "disagree": 0}, "on_each_pair's_order": {"agree": 6, "disagree": 0}, "mean_difference": -0.0025, "mean_absolute_difference_as_percent_of_the_mean_size": 3.4, "mean_absolute_difference_in_changes_between_members_as_percent_of_their_mean_size": 5.1}, "RPBE against r²SCAN+rVV10": {"on_each_member's_sign": {"agree": 0, "disagree": 10}, "on_each_pair's_order": {"agree": 11, "disagree": 28, "too_close_to_tell": 6}, "mean_difference": 1.58, "mean_absolute_difference_as_percent_of_the_mean_size": 169.5, "mean_absolute_difference_in_changes_between_members_as_percent_of_their_mean_size": 167.9}}}, {"quantity": "the reaction energy, in eV", "methods_and_checks": ["Plane-wave PAW DFT on slabs in the DFT code, with no zero-point terms. A learned potential proposed the structures, r²SCAN+rVV10 converged them, and any other method is a single point on those. This sort of step missed our check against measurements. Against 4 measured apparent activation energies, of silanes with silica's OH and of water with Al–CH₃, with zero-point terms added, r²SCAN+rVV10 was off by 0.27 eV on average (31% of their mean size), and too low in 2. On the same structures the error was 0.26 eV (30%) in HSE06-D3(BJ), 0.28 eV (33%) in rev-vdW-DF2, 0.48 eV (56%) in RPBE. Of 5 differences over 0.3 eV between those cases, r²SCAN+rVV10 had the right sign in 3, and was off by 0.45 eV (55%) on average. One reference was measured in supercritical CO₂, and one is our slope through two measured rates. No barrier of a metal precursor, or on a nitride, was checked. As a rough test of energies, one molecule's ligand exchanges in r²SCAN+rVV10 released this share of a whole cycle's measured heat, which includes the film's condensation: 72% for Al₂O₃. RPBE has no dispersion term, so can put a state that dispersion binds, as it does a large adsorbed molecule, far too high. The methods' agreement is therefore also counted without it."], "members": [{"member": "Br", "note": "Its own record lists a doubt.", "r²SCAN+rVV10": 0.17, "HSE06-D3(BJ)": 0.04, "rev-vdW-DF2": 0.37, "RPBE": 1.1}, {"member": "Cl", "note": "Its own record lists a doubt.", "r²SCAN+rVV10": -0.06, "HSE06-D3(BJ)": -0.15, "rev-vdW-DF2": 0.15, "RPBE": 0.81, "ωB97M-V": -0.11}, {"member": "Et", "note": "Its own record lists a doubt. In RPBE another of its products lies lower.", "r²SCAN+rVV10": -1.35, "HSE06-D3(BJ)": -1.41, "rev-vdW-DF2": -1.12, "RPBE": -0.12}, {"member": "H", "r²SCAN+rVV10": -0.37, "HSE06-D3(BJ)": -0.35, "rev-vdW-DF2": -0.26, "RPBE": 0.21, "ωB97M-V": -0.4}, {"member": "I", "note": "Its own record lists a doubt.", "r²SCAN+rVV10": 0.32, "HSE06-D3(BJ)": 0.16, "rev-vdW-DF2": 0.47}, {"member": "Me", "r²SCAN+rVV10": -1.11, "HSE06-D3(BJ)": -1.14, "rev-vdW-DF2": -0.91, "RPBE": -0.09, "ωB97M-V": -1.15}, {"member": "NEtMe", "note": "Its own record lists a doubt.", "r²SCAN+rVV10": -1.25, "HSE06-D3(BJ)": -1.4, "rev-vdW-DF2": -1.05, "RPBE": 0.17}, {"member": "NMe₂", "note": "Its own record lists a doubt. In RPBE another of its products lies lower.", "HSE06-D3(BJ)": -1.26, "rev-vdW-DF2": -1.05, "RPBE": 0.36}, {"member": "OMe (monomer)", "note": "Its own record lists a doubt.", "r²SCAN+rVV10": -1.21, "HSE06-D3(BJ)": -1.26, "rev-vdW-DF2": -0.9, "RPBE": -0.01, "ωB97M-V": -1.2}, {"member": "OtBu", "note": "Its own record lists a doubt. Its largest rise ends at a product far above its lowest.", "r²SCAN+rVV10": -1.16, "HSE06-D3(BJ)": -1.28, "rev-vdW-DF2": -0.85, "RPBE": 0.58}]}]}